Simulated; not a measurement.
{"formula": "C4H6N6O6", "space_group": "P-1", "property": "refractive index and optical absorption", "method": {"name": "r²SCAN+rVV10 by independent particles, moved to HSE06's gap, without excitons, local fields, phonons or spin–orbit coupling", "program": "dft", "known_error": "In our tests on three crystals of molecules or rare-gas atoms the refractive index was 6 to 9% too high, partly because their relaxed cells are denser than the measured ones."}, "notes": ["Local fields, which are strong in a molecule or a molecular ion, would lower the index most along its bonds, and can halve the birefringence, though they hardly changed a carbonate's.", "The onsets rest on HSE06's gap, which is too narrow in such crystals, and leave out excitons, which lower a real edge and so take back much of that error, or reverse it. In our two tests, that gap lay 0.3 and 0.4 eV above the measured edge of absorption.", "Coordinates of k are in the reciprocal axes of the conventional cell.", "The remaining notes are on the crystal's structure and ground state.", "In a crystal of molecules, the gap in r²SCAN+rVV10 was typically 35 to 45% narrower than by G₀W₀ in our tests."], "structure": {"cell": {"a": 4.903, "b": 9.23, "c": 9.316, "alpha": 99.86, "beta": 99.1, "gamma": 99.57}, "sites": [["C", "2i", 0.0119, 0.0739, 0.4911], ["C", "2i", 0.0184, 0.4264, 0.9962], ["C", "2i", 0.1483, 0.6278, 0.9077], ["C", "2i", 0.1622, 0.8672, 0.4175], ["H", "2i", 0.2561, 0.1974, 0.3627], ["H", "2i", 0.2714, 0.3013, 0.8738], ["H", "2i", 0.2411, 0.0536, 0.8967], ["H", "2i", 0.2504, 0.4523, 0.4013], ["H", "2i", 0.4614, 0.0895, 0.7978], ["H", "2i", 0.4631, 0.4159, 0.2985], ["O", "2i", 0.0609, 0.8616, 0.9344], ["O", "2i", 0.1004, 0.6323, 0.4595], ["O", "2i", 0.3219, 0.3712, 0.3487], ["O", "2i", 0.337, 0.7999, 0.7833], ["O", "2i", 0.3584, 0.1352, 0.8682], ["O", "2i", 0.3958, 0.6926, 0.3178], ["N", "2i", 0.1868, 0.7718, 0.8719], ["N", "2i", 0.1878, 0.0956, 0.3948], ["N", "2i", 0.1948, 0.4002, 0.9005], ["N", "2i", 0.2249, 0.7219, 0.3959], ["N", "2i", 0.2749, 0.5223, 0.8468], ["N", "2i", 0.2802, 0.971, 0.35]], "relaxed_in": "r²SCAN+rVV10", "starting_structure": "a measured one from the Crystallography Open Database"}, "values": {"refractive_index_at_long_wavelengths": 1.87, "electronic_permittivity": 3.51, "refractive_index_at_589_nm": 1.98, "refractive_index_at_589_nm_by_polarisation": {"at 52° from a": 1.47, "at 39° from c": 2.12, "at 6° from b": 2.26}, "birefringence_at_long_wavelengths": 0.624, "birefringence_at_589_nm": 0.793, "abbe_number": 8.9, "onset_of_direct_absorption_at_1_per_μm_eV": 3.11, "onset_above_band_gap_eV": 0.0, "onset_of_direct_absorption_at_10_per_μm_eV": 3.33, "direct_absorption_at_589_nm_per_μm": 0, "efficiency_of_an_ideal_solar_cell_0.5_μm_thick_by_direct_absorption_percent": 3.4}, "ground_state": {"method": "r²SCAN+rVV10", "program": "dft", "energy_above_hull_meV_per_atom": 493, "magnetic_order": "none"}, "notes_on_the_results": {"notes": ["Every transition is moved up by 0.81 eV, which makes the least direct gap 3.11 eV, as in HSE06. That is also its band gap.", "The transition across r²SCAN+rVV10's least direct gap, at the zone-boundary point k = (−0.5, 0.5, 0.5), is weak: its Kane energy 2|p|²/m is 0.97 eV, as a mean over polarisations. The first transition at that point whose mean Kane energy is 1 eV or more lies 2.53 eV higher.", "Some polarisation reaches 1 per μm at 3.11 eV, and at 3.39 eV all of them do, a spread of 0.29 eV. The first polarisation lies at 13° from b and the last at 43° from c, 89° apart.", "Up to 10 eV, the mean ε₂, smoothed by 0.1 eV, has peaks of 4.6 at 3.7 eV, 4.6 at 6.2 eV and 1.9 at 9.2 eV.", "Sunlight (AM1.5G) offers 1.3 mA/cm² above the band gap of 3.11 eV, of which a film 500 nm thick on a mirror, with no reflection at its front, absorbs 1.3. With only the radiative loss of a perfect absorber with that gap, a film's efficiency would be 3.4%.", "The remaining notes are on the crystal's structure and ground state.", "Its volume ends 10% smaller than in the measured structure from which it began. The calculation leaves out thermal and zero-point expansion."]}, "run_times": {"this_property": ["HSE06 single point with band energies (44 atoms, 24 k-points, bands at 4 k-points): 21 s on 16 vCPUs (AMD EPYC).", "r²SCAN+rVV10 single point with independent-particle optics (44 atoms, 54 k-points, 190 bands, k·p interpolation between the k-points): 41 s on 16 vCPUs (AMD EPYC).", "r²SCAN+rVV10 single point with independent-particle optics (44 atoms, 54 k-points, 1 k-point for the optics, 57 empty bands): 21 s on 16 vCPUs (AMD EPYC).", "Together these used 22 vCPU-minutes."]}}